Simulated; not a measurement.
{"material": "amorphous SiO₂/largely crystalline HfO₂ with an oxide layer of 75% Zr and 25% La", "family": "dipole layers between amorphous silica and largely crystalline hafnia", "design": {"dopant": "La", "codopant": "Zr", "share": 75}, "added_cations_1e14_per_cm2": {"La": 1.81, "Zr": 5.44}, "method": "Learned potentials made this structure. NEP89 quenched the two films, and PET-MAD relaxed them, and then, with every mass set to 25 u, melted the middle of the stack at 5000 K, held it at 3200 K for 4.5 ps, cooled it to 1400 K in 9 ps and then to 100 K, and relaxed it. r²SCAN at 500 eV (PAW, Γ point, dipole correction) then relaxed it for up to 12 steps, towards 0.12 eV/Å. Atoms tagged 0 stayed where the potentials put them, and those tagged 2 moved as one body. The undoped stacks' and crystalline oxides' values were calculated beforehand in the DFT code, with the same PAW files. A threshold shift is the vacuum step of a blank, which is the same stack with a layer of HfO₂, less this stack's.", "check_against_measurements": "This method missed its check: for six elements, differences between mean shifts were 0.32 V off, where 0.25 was allowed and predicting no change gives 0.44. That supports a large change's direction, and not its size. The other quantities are unchecked. No measured shift was compared for Zr.", "limits": "There is no silicon channel, gate metal or fixed charge, and the layer was put at the interface by hand. The potentials have no explicit long-range electrostatics. PET-MAD's energies favour large dipoles more than r²SCAN's do, so it probably exaggerates differences between layers. The slab's free faces can set its gap. The melt's height is fixed by an assumed volume for each oxide, which the added thickness mostly repeats.", "note": "This is one small glass. Its step scatters from glass to glass by 0.6 to 1.2 V, depending on the layer, so only the mean of many is a prediction. A state's shares are as the DFT code divides it among the atoms, and another division would give other shares.", "zero_of_the_shifts": "The blank only adds HfO₂ to HfO₂, which should shift nothing, yet its vacuum step lies 0.26 ± 0.05 V from that of the stack with no layer, for an unknown cause. So the zero of these shifts is unsure by about that much, and those from the blank were mostly more negative than the measured ones. This layer's mean shift is negative from the blank and positive from the stack with no layer, so the calculation doesn't show which way it moves a threshold.", "threshold_shift_of_all_cells_V": {"mean": -0.254, "standard_error": 0.067, "cells": 128, "mean_from_the_stack_with_no_layer": 0.01}, "r2SCAN": {"vacuum_step_hafnia_less_silica_eV": -1.044, "slab_gap_eV": 4.478, "highest_filled_state_shares": {"O": 0.95, "Si": 0.0, "Hf": 0.05, "Zr": 0.0, "La": 0.0}, "lowest_empty_state_shares": {"O": 0.38, "Si": 0.01, "Hf": 0.17, "Zr": 0.38, "La": 0.06}, "threshold_shift_V": -0.781, "largest_force_left_eV_per_angstrom": 0.118, "dopants": {"La": {"effective_coordination_number": 5.96, "oxygen_bond_angstrom": 2.442, "share_of_its_oxygens_on_Si": 0.31, "share_of_its_oxygens_on_Hf": 0.77}, "Zr": {"effective_coordination_number": 4.97, "oxygen_bond_angstrom": 2.041, "share_of_its_oxygens_on_Si": 0.24, "share_of_its_oxygens_on_Hf": 0.72}}, "Si_O_Si_bridges": 43, "oxygens_on_one_Si": 10, "O_O_bonds": 0}, "structure_from_the_learned_potentials": {"cell_angstrom": [10.5, 10.5, 29.0], "elements": "O Si O O O O O O Si Si O O O Si O O O Si O O Si O O O Si Si O Si Si Si Si O O O O O O Si Si O Si O Si O O O O O Si Si O O O Si O O O Si O O Si O Si O O Si Si O O O O O Hf O O O Hf O O O O O O O O O Hf O Hf O O O O O O O Hf O O O O O Hf O Hf O O O Hf O Hf Hf Hf O O O Hf O Hf Hf O O O Hf Hf O Hf O Hf O O Hf O O O Hf O Hf Hf Hf O Hf O O O Zr Zr La O O O Zr O O O O O O O O Zr Zr O La O O Zr", "tags": "11000011000111110101000110110001100010001001010111000100100101010110100021211122221122221212212211122111121222221212111121122122212211111212211111111111111111111111111", "positions_angstrom": [[7.479, 4.403, 12.018], [0.681, 1.255, 9.17], [7.84, 9.416, 5.608], [8.157, 5.403, 7.398], [1.144, 0.239, 5.855], [3.814, 4.537, 5.596], [7.398, 8.968, 10.06], [6.647, 0.946, 9.717], [5.002, 1.686, 6.131], [2.759, 5.348, 6.558], [5.724, 2.92, 5.385], [5.033, 2.195, 12.443], [4.878, 9.579, 10.233], [4.576, 8.962, 11.712], [9.131, 4.974, 9.822], [3.985, 7.444, 11.525], [7.448, 3.324, 8.906], [8.683, 5.275, 11.358], [1.737, 1.59, 7.977], [5.981, 8.934, 12.59], [8.158, 5.497, 5.77], [0.932, 2.723, 5.657], [3.029, 6.828, 5.977], [9.936, 5.069, 12.346], [8.574, 8.378, 11.01], [9.995, 9.21, 8.661], [9.91, 8.515, 10.097], [1.246, 1.961, 11.331], [6.322, 9.556, 6.174], [4.019, 7.942, 6.592], [8.679, 4.283, 8.448], [5.331, 5.829, 9.969], [8.886, 9.231, 12.332], [1.177, 5.092, 6.457], [6.14, 9.698, 7.792], [0.122, 8.522, 5.612], [0.503, 2.042, 12.787], [4.744, 5.787, 8.454], [5.435, 4.437, 5.839], [9.903, 0.354, 8.71], [4.873, 6.064, 11.538], [5.652, 0.36, 5.514], [0.051, 3.935, 6.235], [4.174, 4.628, 11.887], [9.838, 3.474, 7.63], [4.973, 3.013, 9.902], [8.956, 8.503, 7.648], [1.421, 0.546, 10.5], [0.431, 1.276, 14.299], [6.176, 2.334, 9.027], [4.578, 7.365, 8.029], [5.369, 8.294, 5.761], [9.338, 4.465, 5.281], [8.535, 9.927, 13.74], [8.583, 6.984, 5.37], [2.973, 9.179, 6.502], [0.347, 2.594, 10.099], [1.333, 9.26, 6.459], [5.412, 1.902, 7.676], [2.705, 2.648, 11.502], [9.041, 8.372, 6.026], [0.029, 2.525, 15.285], [1.845, 1.586, 6.357], [8.252, 6.854, 11.385], [5.596, 4.886, 7.401], [4.281, 3.084, 11.336], [6.258, 9.895, 9.407], [3.397, 1.702, 5.948], [1.955, 0.825, 14.49], [3.217, 5.222, 8.141], [0.969, 8.95, 8.016], [6.674, 5.241, 5.141], [6.495, 7.815, 23.433], [9.169, 9.616, 20.206], [10.452, 6.076, 23.806], [8.825, 7.556, 17.939], [5.383, 2.72, 16.59], [4.105, 2.534, 20.246], [2.394, 9.572, 23.854], [5.198, 9.564, 23.803], [2.712, 4.317, 22.03], [10.493, 4.328, 21.843], [3.588, 7.772, 18.517], [9.667, 2.577, 20.164], [2.394, 6.066, 23.848], [7.968, 0.818, 22.042], [6.494, 0.815, 23.43], [7.64, 9.569, 23.859], [10.318, 4.465, 19.633], [10.499, 0.819, 21.846], [3.001, 10.019, 16.833], [10.444, 2.58, 23.797], [2.718, 0.817, 22.038], [1.879, 4.851, 13.928], [5.249, 7.809, 21.845], [7.971, 7.822, 22.049], [2.655, 9.597, 18.649], [6.18, 7.689, 17.456], [4.051, 9.719, 20.159], [5.241, 4.314, 21.837], [2.388, 2.571, 23.848], [1.711, 3.962, 19.048], [5.612, 0.908, 19.82], [5.278, 3.942, 14.875], [5.938, 7.808, 14.396], [0.001, 7.833, 21.854], [7.545, 0.689, 13.501], [7.965, 4.323, 22.036], [3.832, 6.066, 22.32], [7.635, 2.568, 23.848], [9.083, 6.072, 22.333], [1.244, 4.321, 23.426], [5.601, 0.509, 13.518], [5.247, 0.811, 21.842], [10.492, 6.034, 15.244], [5.197, 6.06, 23.798], [5.386, 7.815, 19.426], [0.759, 9.168, 18.867], [9.968, 7.775, 19.58], [7.477, 6.122, 17.403], [5.193, 2.567, 23.795], [1.548, 8.486, 14.823], [8.418, 3.854, 14.884], [1.25, 7.822, 23.436], [1.245, 0.821, 23.431], [4.409, 4.177, 18.24], [3.834, 9.568, 22.325], [7.64, 6.065, 23.857], [9.078, 2.572, 22.323], [4.181, 5.984, 20.207], [10.45, 9.58, 23.817], [3.828, 2.568, 22.319], [6.458, 9.634, 19.243], [7.876, 8.882, 14.796], [6.92, 4.055, 17.202], [8.667, 2.826, 16.739], [9.35, 4.377, 17.876], [6.49, 4.316, 23.425], [10.263, 0.72, 19.547], [9.087, 9.572, 22.337], [2.719, 7.82, 22.041], [5.658, 4.242, 19.799], [2.592, 5.894, 16.738], [9.145, 6.006, 20.264], [4.771, 1.45, 15.012], [6.823, 4.686, 13.958], [10.362, 4.483, 14.174], [7.54, 9.746, 17.1], [4.742, 1.313, 18.063], [3.198, 2.812, 16.519], [6.716, 2.553, 19.758], [2.966, 2.496, 18.45], [5.38, 9.597, 15.099], [0.972, 6.375, 19.322], [9.346, 1.116, 17.812], [5.846, 6.288, 12.844], [6.998, 6.259, 15.306], [3.791, 9.996, 12.713], [1.742, 1.004, 19.097], [9.884, 0.071, 14.392], [1.999, 6.583, 15.042], [3.134, 9.598, 14.929], [3.958, 7.514, 14.648], [3.158, 2.982, 14.23], [6.581, 6.002, 19.275], [7.096, 1.569, 16.487], [2.784, 5.79, 18.651]]}, "structure_after_r2SCAN": {"cell_angstrom": [10.5, 10.5, 29.0], "elements": "O Si O O O O O O Si Si O O O Si O O O Si O O Si O O O Si Si O Si Si Si Si O O O O O O Si Si O Si O Si O O O O O Si Si O O O Si O O O Si O O Si O Si O O Si Si O O O O O Hf O O O Hf O O O O O O O O O Hf O Hf O O O O O O O Hf O O O O O Hf O Hf O O O Hf O Hf Hf Hf O O O Hf O Hf Hf O O O Hf Hf O Hf O Hf O O Hf O O O Hf O Hf Hf Hf O Hf O O O Zr Zr La O O O Zr O O O O O O O O Zr Zr O La O O Zr", "tags": "11000011000111110101000110110001100010001001010111000100100101010110100021211122221122221212212211122111121222221212111121122122212211111212211111111111111111111111111", "positions_angstrom": [[7.485, 4.418, 11.908], [0.671, 1.268, 9.161], [7.84, 9.416, 5.608], [8.157, 5.403, 7.398], [1.144, 0.239, 5.855], [3.814, 4.537, 5.596], [7.485, 9.066, 10.028], [6.607, 0.98, 9.737], [5.002, 1.686, 6.131], [2.759, 5.348, 6.558], [5.724, 2.92, 5.385], [5.015, 2.201, 12.33], [4.91, 9.532, 10.17], [4.606, 8.935, 11.65], [9.164, 5.003, 9.786], [3.984, 7.433, 11.496], [7.448, 3.324, 8.906], [8.678, 5.325, 11.296], [1.737, 1.59, 7.977], [6.017, 8.905, 12.511], [8.158, 5.497, 5.77], [0.932, 2.723, 5.657], [3.029, 6.828, 5.977], [9.918, 5.174, 12.304], [8.616, 8.401, 10.978], [9.995, 9.21, 8.661], [9.962, 8.477, 10.077], [1.226, 2.024, 11.287], [6.322, 9.556, 6.174], [4.019, 7.942, 6.592], [8.679, 4.283, 8.448], [5.36, 5.839, 9.954], [8.994, 9.223, 12.3], [1.177, 5.092, 6.457], [6.14, 9.698, 7.792], [0.122, 8.522, 5.612], [0.46, 2.136, 12.726], [4.744, 5.787, 8.454], [5.435, 4.437, 5.839], [9.903, 0.354, 8.71], [4.895, 6.073, 11.52], [5.652, 0.36, 5.514], [0.051, 3.935, 6.235], [4.174, 4.649, 11.853], [9.838, 3.474, 7.63], [4.942, 3.08, 9.83], [8.956, 8.503, 7.648], [1.408, 0.587, 10.501], [0.491, 1.344, 14.22], [6.161, 2.358, 9.02], [4.578, 7.365, 8.029], [5.369, 8.294, 5.761], [9.338, 4.465, 5.281], [8.588, 9.989, 13.65], [8.583, 6.984, 5.37], [2.973, 9.179, 6.502], [0.324, 2.626, 10.048], [1.333, 9.26, 6.459], [5.412, 1.902, 7.676], [2.678, 2.716, 11.435], [9.041, 8.372, 6.026], [0.163, 2.579, 15.242], [1.845, 1.586, 6.357], [8.205, 6.89, 11.31], [5.596, 4.886, 7.401], [4.255, 3.122, 11.266], [6.286, 9.922, 9.393], [3.397, 1.702, 5.948], [2.02, 0.879, 14.297], [3.217, 5.222, 8.141], [0.969, 8.95, 8.016], [6.674, 5.241, 5.141], [6.751, 7.906, 23.229], [9.409, 9.702, 19.995], [10.707, 6.167, 23.603], [9.086, 7.63, 17.759], [5.561, 2.748, 16.467], [4.355, 2.639, 20.059], [2.649, 9.663, 23.65], [5.454, 9.655, 23.599], [2.968, 4.408, 21.826], [10.748, 4.419, 21.639], [3.827, 7.857, 18.272], [9.896, 2.667, 19.971], [2.65, 6.157, 23.644], [8.224, 0.909, 21.838], [6.75, 0.906, 23.226], [7.896, 9.66, 23.656], [10.538, 4.558, 19.447], [10.754, 0.91, 21.642], [3.058, 10.13, 16.606], [10.7, 2.67, 23.593], [2.974, 0.908, 21.835], [1.926, 4.883, 13.789], [5.504, 7.9, 21.641], [8.226, 7.913, 21.845], [2.896, 9.687, 18.437], [6.429, 7.77, 17.235], [4.3, 9.783, 19.959], [5.497, 4.405, 21.633], [2.644, 2.662, 23.645], [1.91, 4.06, 18.862], [5.837, 0.968, 19.62], [5.391, 4.036, 14.803], [5.976, 7.844, 14.371], [0.256, 7.924, 21.65], [7.595, 0.714, 13.3], [8.22, 4.414, 21.833], [4.088, 6.157, 22.116], [7.891, 2.659, 23.644], [9.338, 6.163, 22.129], [1.5, 4.412, 23.222], [5.654, 0.534, 13.386], [5.503, 0.902, 21.638], [10.544, 6.037, 15.156], [5.453, 6.151, 23.595], [5.611, 7.896, 19.203], [1.023, 9.234, 18.698], [10.23, 7.854, 19.406], [7.729, 6.176, 17.228], [5.449, 2.658, 23.592], [1.539, 8.514, 14.665], [8.518, 3.839, 14.776], [1.506, 7.913, 23.233], [1.5, 0.912, 23.227], [4.601, 4.251, 18.054], [4.089, 9.658, 22.121], [7.896, 6.156, 23.654], [9.334, 2.663, 22.119], [4.425, 6.084, 19.997], [10.706, 9.671, 23.614], [4.084, 2.659, 22.115], [6.704, 9.708, 19.059], [7.908, 8.978, 14.721], [7.089, 4.123, 17.092], [8.82, 2.876, 16.648], [9.52, 4.486, 17.71], [6.746, 4.407, 23.221], [10.525, 0.804, 19.396], [9.342, 9.663, 22.133], [2.974, 7.911, 21.838], [5.891, 4.324, 19.577], [2.705, 5.926, 16.556], [9.376, 6.099, 20.07], [4.984, 1.558, 14.894], [6.932, 4.728, 13.868], [10.428, 4.495, 14.07], [7.947, 9.777, 17.031], [4.875, 1.337, 17.909], [3.351, 2.851, 16.404], [6.932, 2.613, 19.512], [3.156, 2.58, 18.332], [5.344, 9.652, 14.91], [1.215, 6.457, 19.165], [9.597, 1.176, 17.665], [5.871, 6.303, 12.814], [7.178, 6.304, 15.168], [3.822, 10.011, 12.597], [1.988, 1.066, 18.982], [9.902, 0.172, 14.35], [2.03, 6.618, 14.891], [3.14, 9.608, 14.732], [3.988, 7.534, 14.538], [3.274, 3.056, 14.169], [6.813, 6.096, 19.079], [7.281, 1.6, 16.43], [3.004, 5.876, 18.457]]}, "run_times": ["melt and quench of 2 cells with the learned potential PET-MAD, 64 runs (167 atoms): 2,457 to 5,868 s each on 4 vCPUs (AMD EPYC, Intel Xeon).", "r²SCAN relaxation, 128 runs (167 atoms): 83 to 925 s each on 16 vCPUs (AMD EPYC, Intel Xeon).", "HSE06 single point, 4 runs (167 atoms): 431 to 597 s each on 16 vCPUs (AMD EPYC)."]}